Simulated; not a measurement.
{"formula": "FeCr2Se4", "space_group": "C2/m", "property": "electric field gradients and quadrupole couplings", "method": {"name": "r²SCAN", "program": "dft", "known_error": "In our tests on 74 crystals, none a known magnet or with a U, 83 quadrupole couplings lay typically 10% from the measured ones, but small ones can be far off, and in four salts with nearly degenerate d orbitals Fe's Mössbauer splittings were mostly 1.6 to 3 times too large."}, "notes": ["The gradients are for atoms at rest. Vzz is the tensor's principal value of largest size. A coupling is the size of eQVzz/h, for the isotope's tabulated quadrupole moment Q (Stone, IAEA, INDC(NDS)-0833, 2021). A site's number counts its element's sites in the structure's order.", "The gradients are those of the magnetic state, whose order, uneven filling of the orbitals or slight distortion can give a site a gradient or an asymmetry that the structure's symmetry forbids. Where it makes a site's atoms differ, the largest is given. An NQR line leaves out the hyperfine field of that order, which would split it.", "The remaining notes are on the crystal's structure and ground state.", "r²SCAN's large moments can open a gap in a chalcogenide or pnictide of Fe, Co or Ni that is really a metal, as FeSe is, though a real gap may also be over twice as wide.", "r²SCAN can choose the wrong magnetic order, or give one to a crystal that really has none."], "caution": "Some of these results are doubtful; see the notes after them.", "values": {"sites": {"Fe": {"Vzz_1e21_V_per_m2": -14.3, "asymmetry": 0.16}, "Cr": {"Vzz_1e21_V_per_m2": -0.91, "asymmetry": 0.08, "Vzz_axis": "towards a neighbouring Se", "isotope": "53Cr", "quadrupole_coupling_size_MHz": 3.31, "highest_NQR_line_MHz": 1.66}, "Se1": {"Vzz_1e21_V_per_m2": 4.5, "asymmetry": 0.32}, "Se2": {"Vzz_1e21_V_per_m2": -3.25, "asymmetry": 0.97}}}, "structure": {"cell": {"a": 13.467, "b": 3.65, "c": 6.291, "beta": 118.43}, "sites": [["Fe", "2a", 0, 0, 0], ["Cr", "4i", 0.2563, 0, 0.2374], ["Se", "4i", 0.1228, 0, 0.7908], ["Se", "4i", 0.3643, 0, 0.7029]], "relaxed_in": "r²SCAN", "starting_structure": "a calculated one from the Materials Project"}, "ground_state": {"method": "r²SCAN", "program": "dft", "energy_above_hull_meV_per_atom": 23, "magnetic_order": "antiferromagnetic"}, "notes_on_the_results": {"notes": ["By Löwdin's projections, Cr's d orbitals hold 4.78 electrons, and dxy + dx²−y² − (dxz + dyz)/2 − dz² is −0.05, with z along the axis of Vzz. These counts move charge from anions to cations, so they compare only between sites with like neighbours, and to about 0.03 electron. A positive imbalance makes Vzz more positive, but uneven p orbitals, which aren't counted, often outweigh it.", "Where the asymmetry is near 1, Vzz's sign and axis say little.", "The remaining notes are on the crystal's structure and ground state.", "Against the structure on which the magnetic orders were first compared, the lowest one's relaxation strains the crystal by up to 2.0% and shifts atoms by up to 0.06 Å."]}, "run_times": {"this_property": ["r²SCAN single point with electric field gradients (14 atoms, 180 k-points, spin-polarised): 24 s on 16 vCPUs (AMD EPYC).", "r²SCAN single point (14 atoms, 180 k-points, spin-polarised): 47 s on 16 vCPUs (Intel Xeon).", "Together these used 19 vCPU-minutes."]}}